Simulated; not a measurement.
{"formula": "Nd3Tl", "space_group": "Pm-3m", "property": "electric field gradients and quadrupole couplings", "method": {"name": "r²SCAN", "program": "our DFT code", "known_error": "In our tests on 74 crystals, none a known magnet or with a U, 83 quadrupole couplings lay typically 10% from the measured ones, but small ones can be far off, and in four salts with nearly degenerate d orbitals Fe's Mössbauer splittings were mostly 1.6 to 3 times too large."}, "notes": ["The gradients are for atoms at rest. Vzz is the tensor's principal value of largest size.", "Spin–orbit coupling is left out, which can move the gradients at and beside Tl. In our tests it moved some heavy elements' by next to nothing, and Bi's in Bi₂Se₃ by over half.", "The gradients are those of the magnetic state, whose order, uneven filling of the orbitals or slight distortion can give a site a gradient or an asymmetry that the structure's symmetry forbids. Where it makes a site's atoms differ, the largest is given.", "In our tests on five metals of lanthanides with 4f in the core, each relaxed in both codes, our DFT code's and VASP's gradients at atoms other than the lanthanide and Pt differed by up to a quarter, and small ones and their asymmetries by more.", "The remaining notes are on the crystal's structure and ground state.", "Nd is calculated as trivalent, with its 4f electrons held in the core, so their moment and levels are left out. Its PAW file is pslibrary's, regenerated with an added f projector that was set by agreement with VASP.", "The ground state's values with spin–orbit coupling are our DFT code's without it, plus the changes that VASP finds in r²SCAN, since our DFT code can't add it with our PAW files that hold 4f electrons in the core."], "caution": "The crystal's structure or ground state is in some doubt; see the notes after the results.", "values": {"sites": {"Nd": {"Vzz_1e21_V_per_m2": null}, "Tl": {"Vzz_1e21_V_per_m2": 0.0}}}, "structure": {"cell": {"a": 4.988}, "sites": [["Nd", "3c", 0, 0.5, 0.5], ["Tl", "1a", 0, 0, 0]], "relaxed_in": "r²SCAN", "starting_structure": "a measured one from the Crystallography Open Database"}, "ground_state": {"method": "r²SCAN", "program": "our DFT code", "energy_above_hull_meV_per_atom": 11, "magnetic_order_without_4f_moments": "ferromagnetic", "kind_of_order_is_decided_in_this_method": false}, "notes_on_the_results": {"notes": ["In 10²¹ V/m², Vzz comes out as +12.1 (asymmetry 0.00) at Nd. That isn't given as a value, since the 4f electrons are frozen as a round shell, which leaves out their own gradient.", "The remaining notes are on the crystal's structure and ground state.", "Only estimates put some other structures of this formula higher, so one may still be lower. They rest partly on a stored DFT result in VASP's r²SCAN, shifted by a fit to the scale of our DFT code's r²SCAN, and partly on a structure that a learned potential relaxed, and DFT didn't.", "The magnetic order is undecided, since the lowest states are too close to rank with confidence. DFT often gives a metal weak moments, outside its 4f shells, that the real one lacks, so this one's may not be real."]}, "run_times": {"this_property": ["Our DFT code, r²SCAN single point with electric field gradients (4 atoms, 8,788 k-points, spin-polarised): 31 s on 16 vCPUs (AMD EPYC).", "Our DFT code, r²SCAN single point with electric field gradients (4 atoms, 3,456 k-points, spin-polarised): 59 s on 4 vCPUs (AMD EPYC).", "Together these used 12 vCPU-minutes."]}}